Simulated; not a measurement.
{"material": "AlN with Mg on 8.33% of the cation sites and Sn on 8.33% of the cation sites, stress-free", "series": ["AlN with 4 Mg on cation sites and 4 X on cation sites, in a cell of 48 formula units, stress-free: the element X changes", "AlN with 4 X on cation sites and 4 Sn on cation sites, in a cell of 48 formula units, stress-free: the element X changes", "AlN with n Mg on cation sites and n Sn on cation sites, in a cell of 48 formula units, stress-free: the number n changes"], "method": "Plane-wave PAW DFT in our DFT code, with static nuclei, in a neutral periodic cell of 48 formula units, Al40Mg4Sn4N48. Structures were searched with the learned potential PET-MAD, which also proposed the steps, and relaxed on r²SCAN+rVV10's forces at the k-point (¼, ¼, ¼). Values in r²SCAN, PBEsol and LDA are each relaxed again in that functional, on its own lattice, and HSE06's are single points on the r²SCAN+rVV10 structures. Energies, gaps and charges are taken on four k-points that include Γ, after a search for lower electronic states, which also tries spin in the main method, and in the others if the gap is narrow. A gap is between the last filled and the first empty level there, a defect's included. The smooth cutoff is centred at 570 eV, or 510 eV in HSE06. The cell's size and c/a are free, and it keeps its hexagonal or cubic shape. The cations are in one fixed quasi-random arrangement. Coordinations are Hoppe's effective ones, with their weighted bond lengths. The layered structure is the wurtzite's own cell, relaxed with each column's mean buckling held at zero, so it needn't be a minimum. Rock salt and zinc blende have a quasi-random arrangement of their own. Two cells' levels are lined up by the mean electrostatic potential at their N atoms. There is no vibrational, surface or interface energy.", "known_errors": ["The checks against measurements give mean differences, for r²SCAN+rVV10 unless another method is named. Our marks were set beforehand. A value's is in brackets, and changes between compositions or stresses have to be within 50% of their size, with 80% going the right way.", "The lattice constant a, against AlScN and GaScN films: 0.8% off on 13 values (mark 1%); the changes are 31% off; 9 of 9 go the right way. This met our marks.", "The ratio c/a, against AlScN, AlBN, GaScN and ZnMgO films: 0.9% off on 20 values (mark 1.5%); the changes are 33% off; 12 of 12 go the right way. This met our marks.", "The HSE06 gap, against AlScN, AlBN, AlYN and ZnMgO films: 12% off on 13 values (mark 10%); the changes are 39% off; 7 of 8 go the right way. This missed our marks.", "The dopant's share past which rock salt is lower than wurtzite, against where it first appears in films: 33% off on 4 values (mark 25%). This missed our marks. It's 49% against 35 to 40% in AlScN, 37% against 58% in ZnMgO, and 19% against 30% in AlCrN.", "Other dopants weren't checked, nor the effects of vacancies or strain.", "VASP's r²SCAN+rVV10 differs by 1% on 7 energies (of 339 meV per formula unit on average).", "In undoped crystals, on 33 energies (of 350 meV per formula unit on average), the differences from the RPA are 3% for r²SCAN+rVV10, 5% for r²SCAN, 9% for PBEsol, 6% for LDA and 4% for HSE06.", "A doped cell's stress-free phases are searched twice, the second time harder. So a lower form may remain.", "Another quasi-random arrangement of the dopants changed 36 energies between phases by 5% on average, and 27 meV per formula unit at most."], "energy_over_the_wurtzite_phase_meV_per_formula_unit": {"layered hexagonal (held flat)": {"r²SCAN+rVV10": 216.3, "r²SCAN": 226.0, "PBEsol": 188.0, "LDA": 186.0, "HSE06": 216.3, "methods_agree_on_the_sign": "yes"}, "rock salt": {"r²SCAN+rVV10": 301.2, "r²SCAN": 343.9, "PBEsol": 223.6, "LDA": 211.0, "HSE06": 302.8, "methods_agree_on_the_sign": "yes"}, "zinc blende": {"r²SCAN+rVV10": 30.7, "r²SCAN": 30.9, "PBEsol": 28.1, "LDA": 28.2, "HSE06": 34.5, "methods_agree_on_the_sign": "yes"}}, "lowest_of_these": {"r²SCAN+rVV10": "wurtzite", "r²SCAN": "wurtzite", "PBEsol": "wurtzite", "LDA": "wurtzite", "HSE06": "wurtzite"}, "changes": {"from": "AlN, stress-free", "the layered hexagonal (held flat) phase's energy over the wurtzite phase's, in meV per formula unit": {"r²SCAN+rVV10": -1.1, "r²SCAN": -1.4, "PBEsol": 3.3, "LDA": 4.8, "HSE06": 0.4, "methods_agree_on_the_sign": "too close to tell"}, "the rock salt phase's energy over the wurtzite phase's, in meV per formula unit": {"r²SCAN+rVV10": 0.3, "r²SCAN": 1.7, "PBEsol": 14.9, "LDA": 17.0, "HSE06": 12.4, "methods_agree_on_the_sign": "too close to tell"}, "the zinc blende phase's energy over the wurtzite phase's, in meV per formula unit": {"r²SCAN+rVV10": -17.2, "r²SCAN": -17.4, "PBEsol": -16.4, "LDA": -16.9, "HSE06": -17.8, "methods_agree_on_the_sign": "yes"}, "the wurtzite phase's gap, in eV": {"r²SCAN+rVV10": -2.01, "r²SCAN": -2.02, "PBEsol": -1.78, "LDA": -1.94, "HSE06": -1.9, "methods_agree_on_the_sign": "yes"}, "the wurtzite phase's last filled and first empty levels, in eV": {"HSE06": [0.53, -1.37]}}, "phases": {"wurtzite": {"search": "PET-MAD relaxed 51 starts, of which 51 kept this phase, and r²SCAN+rVV10 refined 2.", "r²SCAN+rVV10": {"a_A": 3.157, "c_A": 5.045, "c_over_a": 1.598, "mean_u": 0.3826, "least_and_most_buckling_of_a_column_A": [0.42, 0.66], "volume_per_cation_site_A3": 21.77, "by_element": {"Al": {"coordination": 4.0, "bond_A": 1.895, "bader_charge_e": 2.5}, "Mg": {"coordination": 4.0, "bond_A": 2.046, "bader_charge_e": 1.69}, "Sn": {"coordination": 4.0, "bond_A": 2.043, "bader_charge_e": 2.04}, "N": {"coordination": 3.9, "bond_A": 1.913, "bader_charge_e": -2.39}}}, "r²SCAN": {"a_A": 3.161, "c_A": 5.053}, "PBEsol": {"a_A": 3.166, "c_A": 5.056}, "LDA": {"a_A": 3.141, "c_A": 5.016}, "gap_eV": {"r²SCAN+rVV10": 2.88, "r²SCAN": 2.88, "PBEsol": 2.33, "LDA": 2.48, "HSE06": 3.73}}, "layered hexagonal (held flat)": {"r²SCAN+rVV10": {"a_A": 3.339, "c_A": 4.244, "c_over_a": 1.271, "mean_u": 0.5, "least_and_most_buckling_of_a_column_A": [0.0, 0.0], "volume_per_cation_site_A3": 20.49, "by_element": {"Al": {"coordination": 4.5, "bond_A": 1.949, "bader_charge_e": 2.52}, "Mg": {"coordination": 4.8, "bond_A": 2.081, "bader_charge_e": 1.71}, "Sn": {"coordination": 4.8, "bond_A": 2.07, "bader_charge_e": 2.19}, "N": {"coordination": 4.5, "bond_A": 1.968, "bader_charge_e": -2.43}}}, "r²SCAN": {"a_A": 3.343, "c_A": 4.252}, "PBEsol": {"a_A": 3.351, "c_A": 4.251}, "LDA": {"a_A": 3.325, "c_A": 4.211}, "gap_eV": {"r²SCAN+rVV10": 2.58, "r²SCAN": 2.59, "PBEsol": 2.04, "LDA": 2.2, "HSE06": 3.38}, "last_filled_and_first_empty_levels'_shifts_from_the_wurtzite_phase_eV": {"HSE06": [0.89, 0.55]}}, "rock salt": {"search": "PET-MAD relaxed 51 starts, of which 51 kept this phase, and r²SCAN+rVV10 refined 2.", "r²SCAN+rVV10": {"a_A": 4.113, "volume_per_cation_site_A3": 17.4, "by_element": {"Al": {"coordination": 5.9, "bond_A": 2.037, "bader_charge_e": 2.54}, "Sn": {"coordination": 6.0, "bond_A": 2.117, "bader_charge_e": 2.28}, "Mg": {"coordination": 5.9, "bond_A": 2.128, "bader_charge_e": 1.72}, "N": {"coordination": 5.9, "bond_A": 2.05, "bader_charge_e": -2.45}}}, "r²SCAN": {"a_A": 4.118}, "PBEsol": {"a_A": 4.124}, "LDA": {"a_A": 4.089}, "gap_eV": {"r²SCAN+rVV10": 3.99, "r²SCAN": 3.97, "PBEsol": 3.19, "LDA": 3.29, "HSE06": 4.7}, "last_filled_and_first_empty_levels'_shifts_from_the_wurtzite_phase_eV": {"HSE06": [0.42, 1.39]}}, "zinc blende": {"search": "PET-MAD relaxed 51 starts, of which 51 kept this phase, and r²SCAN+rVV10 refined 2.", "r²SCAN+rVV10": {"a_A": 4.436, "volume_per_cation_site_A3": 21.82, "by_element": {"Al": {"coordination": 4.0, "bond_A": 1.896, "bader_charge_e": 2.49}, "Sn": {"coordination": 4.0, "bond_A": 2.046, "bader_charge_e": 1.99}, "Mg": {"coordination": 4.0, "bond_A": 2.044, "bader_charge_e": 1.69}, "N": {"coordination": 3.9, "bond_A": 1.914, "bader_charge_e": -2.38}}}, "r²SCAN": {"a_A": 4.442}, "PBEsol": {"a_A": 4.447}, "LDA": {"a_A": 4.411}, "gap_eV": {"r²SCAN+rVV10": 2.65, "r²SCAN": 2.65, "PBEsol": 2.1, "LDA": 2.25, "HSE06": 3.47}, "last_filled_and_first_empty_levels'_shifts_from_the_wurtzite_phase_eV": {"HSE06": [0.23, -0.02]}}}, "r²SCAN+rVV10_structure_of_the_wurtzite_phase": {"cell_A": [[9.471, 0.0, 0.0], [0.0, 10.936, 0.0], [0.0, 0.0, 10.09]], "fractional_positions": {"Al": "0.9997 0.9994 0.9969; 0.1660 0.2469 0.9976; 0.0023 0.1618 0.2493; 0.1648 0.4092 0.2476; 0.9993 0.9988 0.5004; 0.1644 0.2454 0.5009; 0.9997 0.1654 0.7492; 0.1628 0.4114 0.7542; 0.0032 0.5018 0.9933; 0.1625 0.7540 0.9940; 0.0013 0.6715 0.2534; 0.1631 0.9239 0.2504; 0.9979 0.5016 0.5086; 0.1588 0.7583 0.5058; 0.0004 0.6683 0.7498; 0.1650 0.9198 0.7504; 0.3328 0.9997 0.9958; 0.5012 0.2489 0.9988; 0.3321 0.1673 0.2489; 0.4995 0.4057 0.2456; 0.5013 0.2430 0.5006; 0.3342 0.1632 0.7494; 0.3326 0.4955 0.9968; 0.4989 0.7539 0.9887; 0.5016 0.9278 0.2531; 0.5041 0.7590 0.5114; 0.4986 0.9197 0.7511; 0.8323 0.2472 0.9909; 0.6654 0.1599 0.2513; 0.6685 0.9981 0.5008; 0.8334 0.2443 0.5064; 0.6647 0.1653 0.7490; 0.8347 0.4165 0.7525; 0.6642 0.4994 0.9895; 0.8380 0.7527 0.9913; 0.8356 0.9232 0.2518; 0.6703 0.4987 0.5134; 0.8374 0.7532 0.5080; 0.6697 0.6694 0.7509; 0.8357 0.9179 0.7502", "Mg": "0.3322 0.0019 0.4990; 0.5025 0.4093 0.7552; 0.3309 0.6714 0.7567; 0.6674 0.0004 0.9954", "Sn": "0.3280 0.6697 0.2380; 0.3328 0.4954 0.5062; 0.8379 0.4114 0.2492; 0.6701 0.6735 0.2523", "N": "0.9992 0.0018 0.1876; 0.1630 0.2481 0.1878; 0.9977 0.1659 0.4387; 0.1510 0.4123 0.4354; 0.9990 0.0028 0.6885; 0.1645 0.2481 0.6901; 0.0001 0.1662 0.9384; 0.1650 0.4137 0.9432; 0.0113 0.5078 0.1858; 0.1519 0.7600 0.1852; 0.9981 0.6639 0.4411; 0.1538 0.9133 0.4339; 0.0005 0.4994 0.6947; 0.1538 0.7576 0.6893; 0.0013 0.6652 0.9386; 0.1650 0.9183 0.9414; 0.3317 0.0014 0.1910; 0.5025 0.2441 0.1904; 0.3315 0.1819 0.4333; 0.5152 0.4132 0.4361; 0.3305 0.9990 0.7013; 0.4993 0.2362 0.6839; 0.3329 0.1681 0.9420; 0.4986 0.4161 0.9568; 0.3322 0.4866 0.1941; 0.5017 0.7651 0.1810; 0.3334 0.6782 0.4462; 0.5114 0.9122 0.4371; 0.3221 0.4939 0.7025; 0.5113 0.7552 0.6934; 0.3302 0.6646 0.9661; 0.4892 0.9133 0.9366; 0.6696 0.9989 0.2002; 0.8340 0.2372 0.1840; 0.6701 0.1661 0.4402; 0.8340 0.4149 0.4527; 0.6698 0.9996 0.6910; 0.8342 0.2508 0.6927; 0.6659 0.1785 0.9342; 0.8360 0.4178 0.9449; 0.6582 0.4968 0.1831; 0.8459 0.7570 0.1850; 0.6685 0.6650 0.4544; 0.8348 0.9145 0.4415; 0.6779 0.5052 0.6954; 0.8355 0.7507 0.6931; 0.6684 0.6677 0.9437; 0.8458 0.9119 0.9350"}}, "run_times": ["one phase's search with PET-MAD, and its r²SCAN+rVV10 relaxations in our DFT code, 6 runs (96 atoms): 101 to 257 s each on 8 vCPUs (AMD EPYC 9755, Intel Xeon).", "one route's r²SCAN+rVV10 relaxations and elastic bands in our DFT code, with starts and steps from PET-MAD (96 atoms): 693 s on 8 vCPUs (AMD EPYC 9755).", "r²SCAN+rVV10 single points in our DFT code, with a search for lower electronic states and Bader charges (96 atoms): 510 s on 8 vCPUs (AMD EPYC 9755).", "the phases, bands and saddle relaxed again in r²SCAN, in our DFT code, with steps from PET-MAD (96 atoms): 496 s on 8 vCPUs (AMD EPYC 9755).", "r²SCAN single points in our DFT code, with a search for lower electronic states (96 atoms): 152 s on 8 vCPUs (AMD EPYC 9755).", "the phases, bands and saddle relaxed again in PBEsol, in our DFT code, with steps from PET-MAD (96 atoms): 601 s on 8 vCPUs (AMD EPYC 9755).", "PBEsol single points in our DFT code, with a search for lower electronic states (96 atoms): 66 s on 8 vCPUs (AMD EPYC 9755).", "the phases, bands and saddle relaxed again in LDA, in our DFT code, with steps from PET-MAD (96 atoms): 358 s on 8 vCPUs (AMD EPYC 9755).", "LDA single points in our DFT code, with a search for lower electronic states (96 atoms): 60 s on 8 vCPUs (AMD EPYC 9755).", "HSE06 single points in our DFT code, with a search for lower electronic states (96 atoms): 33 s on one H100."]}